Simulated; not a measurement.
{"formula": "Mg6CdZnO8", "space_group": "P4/mmm", "property": "Seebeck coefficient against doping and temperature", "of": {"carriers": "electrons"}, "method": {"name": "Boltzmann equation at a constant relaxation time, on HSE06's bands with spin–orbit coupling, as our own script fitted them to its levels and r²SCAN's", "program": "The DFT code and BoltzTraP2 26.3.1", "known_error": "In our only tests with gaps over 1 eV in r²SCAN, on three oxides and TiCoSb, whose gaps reach 2.2 eV, it fell short of all 14 measured coefficients, typically by a third. Our checks add no k-points between the lines that a note describes, so a value can occasionally be off by several times what they show, above all where many bands cross near an edge, as in a supercell."}, "notes": ["Each mass is that of one parabolic band with as many electrons and the same conductivity or Seebeck coefficient.", "The values without an axis are for grains of all orientations side by side.", "While one sign of carrier conducts, the coefficient depends on how the relaxation time changes with energy, and not on its length. The second set of values has scattering in proportion to the density of states, which in doped crystals missed measurements by more, nearly always falling short, and sometimes had the wrong sign.", "The highest power factor is sought among the dopings of 10¹⁷ to 10²¹ per cm³ that give the coefficient the carriers' own sign, and leave the Fermi level within 0.5 eV of the gap.", "Doping only moves the Fermi level in the static crystal's bands, which is crude at 10²¹ per cm³. Phonon drag and polarons are left out, and whether the crystal can be so doped or so heated isn't calculated.", "The remaining notes are on the crystal's structure and ground state.", "The gap of an oxide of Zn, Cd, In or tetravalent Sn in r²SCAN is often half the real one."], "caution": "Some of these results are doubtful; see the notes after them.", "values": {"net_doping_per_cm3": [1e+18, 1e+19, 1e+20, 1e+21], "seebeck_coefficient_microvolt_per_K": {"300 K": [-354, -169, -47, null], "600 K": [-443, -250, -90, null], "900 K": [-496, -300, -126, null]}, "seebeck_coefficient_with_scattering_by_density_of_states_microvolt_per_K": {"300 K": [-307, -131, -27, null], "600 K": [-396, -205, -56, null], "900 K": [-446, -252, -84, null]}, "seebeck_coefficient_by_axis_microvolt_per_K": {"a": {"300 K": [-354, -170, -47, null], "600 K": [-444, -251, -91, null], "900 K": [-498, -303, -129, null]}, "c": {"300 K": [-352, -168, -45, null], "600 K": [-441, -247, -86, null], "900 K": [-491, -295, -119, null]}}, "conductivity_over_relaxation_time_1e18_per_ohm_m_s": {"300 K": [0.082, 0.82, 7.7, null], "600 K": [0.08, 0.8, 7.6, null], "900 K": [0.078, 0.78, 7.4, null]}, "conductivity_over_relaxation_time_by_axis_1e18_per_ohm_m_s": {"a": {"300 K": [0.086, 0.85, 8.1, null], "600 K": [0.084, 0.84, 8.0, null], "900 K": [0.082, 0.82, 7.9, null]}, "c": {"300 K": [0.076, 0.75, 6.8, null], "600 K": [0.073, 0.73, 6.6, null], "900 K": [0.07, 0.69, 6.4, null]}}, "fermi_level_above_the_conduction_band_bottom_eV": {"300 K": [-0.04, 0.04, 0.22, null], "600 K": [-0.14, -0.01, 0.21, null], "900 K": [-0.25, -0.07, 0.19, null]}, "conductivity_mass_in_electron_masses": {"300 K": [0.34, 0.34, 0.37, null], "600 K": [0.35, 0.35, 0.37, null], "900 K": [0.36, 0.36, 0.38, null]}, "seebeck_mass_in_electron_masses": {"300 K": [0.34, 0.34, 0.34, null], "600 K": [0.34, 0.34, 0.34, null], "900 K": [0.34, 0.34, 0.34, null]}, "highest_power_factor_over_relaxation_time_1e10_W_per_m_K2_s": {"300 K": 2.4, "600 K": 6.6, "900 K": 12}, "doping_at_that_power_factor_per_cm3": {"300 K": 2e+19, "600 K": 4e+19, "900 K": 8e+19}, "seebeck_coefficient_at_that_power_factor_microvolt_per_K": {"300 K": -132, "600 K": -137, "900 K": -138}, "gap_of_these_bands_eV": 2.94}, "structure": {"cell": {"a": 4.311, "c": 8.585}, "sites": [["Mg", "1a", 0, 0, 0], ["Mg", "1c", 0.5, 0.5, 0], ["Mg", "4i", 0, 0.5, 0.2446], ["Cd", "1b", 0, 0, 0.5], ["Zn", "1d", 0.5, 0.5, 0.5], ["O", "2e", 0, 0.5, 0.5], ["O", "2f", 0, 0.5, 0], ["O", "2g", 0, 0, 0.2336], ["O", "2h", 0.5, 0.5, 0.2478]], "relaxed_in": "r²SCAN", "starting_structure": "a calculated one from the Alexandria database"}, "ground_state": {"method": "r²SCAN", "program": "dft", "energy_above_hull_meV_per_atom": 77, "magnetic_order": "none"}, "notes_on_the_results": {"notes": ["The bands are r²SCAN's, corrected by a fit to HSE06's own levels at 40 k-points. Near the edges the fit misses a point that is left out of it by about 1 meV, on average.", "The bands have a gap of 2.94 eV, against a gap of 2.02 eV in r²SCAN with spin–orbit coupling.", "Within 0.3 eV of their bottom, the conduction bands have minima at Γ (one valley).", "The sums count the calculated bands' states within 1.2 eV of the band edges, with BoltzTraP2's limit on the Fermi function's argument (fd._FD_XMAX) set to 60. For the second set, our script finds the mean squared velocity at each energy in bins of 0.005 meV, on up to eight randomly shifted k-meshes.", "BoltzTraP2 interpolated the bands from 224 k-points that symmetry leaves distinct, and misses further points near the edges by about 1 meV. The crystal's lattice planes lie up to 8.6 Å apart, so each k-point near a band edge was put on a line of 12 across the zone, at right angles to those planes. As a check, the sums were repeated with lines of half as many, and with a Fourier series that is smoother from one line to the next, each time with other random shifts. That changes the given tables of Seebeck coefficients and conductivities by 1% or less, with a coefficient's size taken as at least 86 μV/K and at most 500.", "A null Seebeck coefficient at one doping is where the Fermi level would lie over 0.5 eV beyond the gap, which wasn't calculated."]}, "run_times": {"this_property": ["r²SCAN+SOC single point with band energies, 4 runs (16 atoms, 64 k-points): from 9 s (bands at 10 k-points) to 17 s (bands at 83 k-points) on 16 vCPUs, summing to 50 s.", "Gaussian-process model of a hybrid's correction to the bands, 3 runs: 1 to 2 s each on 4 vCPUs (Intel Xeon), summing to 4 s.", "HSE06+SOC single point with band energies, 3 runs (16 atoms, 32 k-points, light settings): from 56 s to 63 s (both of those: bands at 9 k-points) on 16 vCPUs (AMD EPYC), summing to 3.0 min.", "r²SCAN+SOC single point with band energies (16 atoms, 64 k-points, bands at 89 k-points): 1.9 min on 16 vCPUs (Intel Xeon).", "BoltzTraP2, band interpolation and Boltzmann transport, 3 runs (16 atoms, 2 bands): from 4 s (183 irreducible k-points) to 8 s (224 irreducible k-points) on 4 vCPUs (AMD EPYC), summing to 19 s.", "BoltzTraP2, band interpolation and search for valleys (16 atoms, 2 bands, 141 irreducible k-points): 3 s on 4 vCPUs (AMD EPYC).", "Together these used 94 vCPU-minutes."]}}